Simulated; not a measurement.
{"formula": "YMgScS4", "space_group": "Imma", "property": "phonon spectrum", "method": {"name": "harmonic phonons by finite displacements in r²SCAN", "program": "The DFT code for the forces and phonopy 4.13 for the interpolation, with our own scripts for the force constants and sums", "known_error": "In our tests of r²SCAN on insulators without moments, the highest optical frequency at Γ, without any longitudinal shift, was typically 1.3% from the measured one (91 crystals) and the entropy at 298 K 1.2% (62), with nine in ten within about 6 and 4%, but one soft polar mode was 30% too low."}, "notes": ["The force constants are from frozen waves at 5 distinct wavevectors, on a superlattice that is at least 15 Å across.", "The LO–TO splitting is from Born charges and ε∞ found by perturbation theory with r²SCAN.", "The optical frequencies at Γ are without the shift of the longitudinal modes.", "The sums over the modes are given whether or not the crystal survives to each temperature, and leave out anharmonicity and thermal expansion.", "An instability between the calculated wavevectors could be missed, as could a weak one to a uniform strain.", "The Debye temperature is that of a Debye spectrum with the same mean frequency, and can lie far from the usual one, which rests on the sound waves.", "The dispersion's lines are in the reciprocal axes of the conventional cell, and run from Γ up to the wave that doubles the primitive cell. A point with * is interpolated, which is least sure for the lowest branches, and can make a real mode imaginary. At ζ = 0 the longitudinal modes have their shift for that direction.", "Wavevectors q are in the reciprocal axes of the conventional cell.", "The remaining notes are on the crystal's structure and ground state.", "The gap in r²SCAN is typically 20 to 30% too narrow, by our tests."], "structure": {"cell": {"a": 7.642, "b": 7.774, "c": 10.908}, "sites": [["Y", "4a", 0, 0, 0], ["Mg", "4e", 0, 0.25, 0.6256], ["Sc", "4c", 0.25, 0.25, 0.25], ["S", "8h", 0, 0.0197, 0.2496], ["S", "8i", 0.246, 0.25, 0.0124]], "relaxed_in": "r²SCAN", "starting_structure": "a calculated one from the Alexandria database"}, "values": {"has_imaginary_modes": false, "highest_frequency_cm-1": 396, "optical_frequencies_at_gamma_cm-1": [71, 72, 87, 118, 128, 131, 140, 142, 175, 183, 184, 189, 203, 205, 210, 211, 211, 217, 218, 218, 224, 226, 254, 255, 268, 268, 269, 272, 278, 283, 287, 313, 314, 314, 319, 325, 335, 340, 350], "highest_longitudinal_frequency_at_gamma_cm-1": 396, "frequencies_at_zone_boundary_cm-1": {"q = (1/2, 0, 1/2)": [52, 55, 66, 97, 97, 100, 111, 127, 132, 142, 164, 171, 196, 200, 201, 202, 202, 212, 215, 217, 223, 224, 225, 235, 240, 242, 243, 261, 266, 266, 270, 275, 287, 289, 301, 306, 314, 314, 334, 342, 367, 386], "q = (0, 1/2, 1/2)": [55, 59, 78, 79, 82, 109, 132, 134, 141, 147, 149, 162, 191, 196, 198, 201, 205, 208, 212, 214, 214, 218, 228, 230, 239, 243, 246, 262, 263, 265, 272, 277, 279, 289, 308, 310, 324, 330, 330, 340, 372, 372], "q = (0, 0, 1)": [57, 81, 85, 92, 96, 115, 118, 133, 142, 146, 164, 167, 189, 193, 196, 200, 209, 214, 217, 220, 220, 223, 225, 231, 233, 242, 244, 244, 249, 258, 283, 294, 297, 299, 299, 307, 322, 325, 327, 338, 365, 367], "q = (1/2, 1/2, 0)": [68, 68, 84, 84, 116, 116, 120, 120, 143, 143, 176, 176, 177, 177, 201, 201, 208, 208, 220, 220, 224, 224, 231, 231, 241, 241, 244, 244, 248, 248, 294, 294, 296, 296, 309, 309, 312, 312, 338, 338, 364, 364]}, "dispersion_cm-1": {"(ζ, 0, 0)": {"ζ = 0": [0, 0, 0, 71, 72, 87, 118, 128, 131, 141, 142, 175, 183, 184, 189, 205, 210, 211, 211, 217, 218, 218, 224, 226, 254, 255, 261, 268, 268, 269, 272, 278, 283, 295, 313, 314, 314, 319, 335, 340, 350, 396], "ζ = 1/2*": [46, 69, 81, 84, 89, 110, 121, 122, 130, 138, 156, 172, 196, 198, 202, 205, 211, 213, 215, 216, 223, 226, 227, 234, 234, 244, 247, 253, 256, 271, 273, 278, 287, 298, 300, 307, 312, 315, 335, 351, 355, 383], "ζ = 1": [57, 81, 85, 92, 96, 115, 118, 133, 142, 146, 164, 167, 189, 193, 196, 200, 209, 214, 217, 220, 220, 223, 225, 231, 233, 242, 244, 244, 249, 258, 283, 294, 297, 299, 299, 307, 322, 325, 327, 338, 365, 367]}, "(0, ζ, 0)": {"ζ = 0": [0, 0, 0, 71, 72, 87, 118, 128, 131, 140, 142, 175, 183, 184, 189, 203, 205, 210, 211, 211, 217, 218, 224, 225, 254, 255, 262, 268, 268, 269, 272, 283, 287, 289, 313, 314, 319, 325, 335, 340, 350, 384], "ζ = 1/2*": [59, 72, 74, 87, 89, 107, 121, 133, 140, 141, 148, 166, 187, 190, 196, 204, 207, 208, 211, 215, 219, 219, 236, 237, 238, 243, 245, 248, 266, 269, 269, 274, 282, 289, 307, 319, 323, 331, 334, 346, 361, 367], "ζ = 1": [57, 81, 85, 92, 96, 115, 118, 133, 142, 146, 164, 167, 189, 193, 196, 200, 209, 214, 217, 220, 220, 223, 225, 231, 233, 242, 244, 244, 249, 258, 283, 294, 297, 299, 299, 307, 322, 325, 327, 338, 365, 367]}, "(0, 0, ζ)": {"ζ = 0": [0, 0, 0, 71, 72, 87, 118, 128, 132, 140, 142, 175, 183, 184, 189, 203, 205, 210, 211, 217, 218, 218, 224, 226, 245, 255, 257, 268, 268, 272, 278, 278, 287, 292, 313, 314, 319, 325, 332, 335, 350, 396], "ζ = 1/2*": [48, 53, 77, 81, 82, 88, 122, 123, 138, 142, 146, 165, 188, 189, 195, 205, 207, 215, 215, 216, 224, 226, 232, 233, 236, 247, 248, 251, 252, 253, 280, 288, 288, 294, 305, 316, 325, 326, 332, 337, 356, 385], "ζ = 1": [57, 81, 85, 92, 96, 115, 118, 133, 142, 146, 164, 167, 189, 193, 196, 200, 209, 214, 217, 220, 220, 223, 225, 231, 233, 242, 244, 244, 249, 258, 283, 294, 297, 299, 299, 307, 322, 325, 327, 338, 365, 367]}}, "density_of_states": {"bin_width_cm-1": 20, "percent_of_modes": [0, 0, 2, 5, 5, 4, 6, 4, 3, 7, 13, 11, 10, 5, 7, 7, 5, 4, 2, 1]}, "mean_frequency_cm-1": 218, "mean_frequency_by_element_cm-1": {"Y": 151, "Mg": 237, "Sc": 204, "S": 234}, "debye_temperature_of_the_mean_frequency_K": 419, "widest_gap_cm-1": 0, "zero_point_energy_meV_per_atom": 40.6, "vibrational_free_energy_meV_per_atom": {"50 K": 40, "100 K": 38, "200 K": 24, "298 K": 1, "600 K": -113, "1000 K": -323}, "vibrational_entropy_J_per_K_mol_atoms": {"50 K": 1.9, "100 K": 7.4, "200 K": 18.8, "298 K": 27.3, "600 K": 43.8, "1000 K": 56.4}, "isochoric_heat_capacity_J_per_K_mol_atoms": {"50 K": 4.2, "100 K": 12.2, "200 K": 20.1, "298 K": 22.5, "600 K": 24.3, "1000 K": 24.7}, "isochoric_specific_heat_at_298_K_J_per_g_K": 0.55, "mean_on_site_force_constant_N_per_m": {"Y": 155, "Mg": 90, "Sc": 129, "S": 114}, "rms_displacement_along_one_axis_at_298_K_Å": {"Y": 0.095, "Mg": 0.101, "Sc": 0.094, "S": 0.094}, "rms_displacement_along_one_axis_at_0_K_Å": {"Y": 0.041, "Mg": 0.059, "Sc": 0.048, "S": 0.052}, "rms_displacement_by_axis_at_298_K_Å": {"Y": {"a": 0.101, "b": 0.088, "c": 0.097}, "Mg": {"a": 0.099, "b": 0.104, "c": 0.101}, "Sc": {"a": 0.09, "b": 0.099, "c": 0.092}, "S": {"a": 0.092, "b": 0.096, "c": 0.094}}}, "ground_state": {"method": "r²SCAN", "program": "dft", "energy_above_hull_meV_per_atom": 16, "magnetic_order": "none"}, "notes_on_the_results": {"notes": ["The zone's boundary is listed only where a wave doubles the cell. The softest mode there has 62% of its kinetic energy on Y and 34% on S, and moves the atoms mostly along b. Y moves furthest.", "The spectrum has no gap wider than 6 cm⁻¹."]}, "run_times": {"this_property": ["r²SCAN single point, 19 runs (14 atoms, 4×4×4 k-mesh): 19 to 35 s each on 4 vCPUs, summing to 9.2 min.", "r²SCAN single point, 48 runs (28 atoms, 32 k-points): 12 to 24 s each on 16 vCPUs (AMD EPYC), summing to 13 min.", "r²SCAN DFPT permittivity and Born charges with their ground state (14 atoms, 48 k-points, further k-points of its own for the field's response): 20 s on 16 vCPUs (AMD EPYC).", "phonopy, phonon spectrum and thermal properties from given force constants (14 atoms): 5 s on 4 vCPUs (AMD EPYC).", "phonopy, phonon density of states from given force constants (14 atoms): 3 s on 4 vCPUs (AMD EPYC).", "phonopy, phonon dispersion from given force constants (14 atoms): 2 s on 4 vCPUs (AMD EPYC).", "Together these used 4.2 vCPU-hours."]}}